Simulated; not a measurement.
{"step": "AlH(CH2CHCH2)* → Al(CH2CHCH2)* + H*", "face": "NiAl(110)", "about": "Part of a network of reactions for the thermal atomic layer deposition of NiAl on itself. The slab was cut from the crystal at rev-vdW-DF2's lattice (a = 2.881 Å), and is 6.2 Å thick, with its lowest 50% of atoms held and Al and Ni outermost. In rev-vdW-DF2 it had the lowest surface energy of 8 endings of 5 low-index faces that aren't polar, each in its smallest cell, at chemical potentials midway between those of the film's equilibria with its two neighbouring solids. In rev-vdW-DF2's tests of this slab with Cl, CO and an adatom, a finer k-mesh than the energies' moved an energy of adsorption by up to 0.02 eV (1.2%), a wider cell (where the site was the same) by 0.01 eV (1.1%), and more held layers by 0.04 eV (2.9%), where the percentages are of those energies' mean size.", "method": "Plane-wave PAW DFT in our DFT code. rev-vdW-DF2 made the structures and vibrations, from starts that learned potentials proposed, and r²SCAN+rVV10, optB88-vdW and RPBE are single points on those structures. optB88-vdW is close kin to rev-vdW-DF2, so their agreement shows little, and RPBE has no dispersion, so it binds large fragments too weakly. A star marks what is adsorbed. Each fragment is alone in its cell on a clean face, where a film that grows is crowded and rough. Energies are electronic, with no zero-point energy unless they say so. The slab is Al32Ni32, with its lowest 32 atoms held, in a cell of 0.94 nm² by 25 Å, with a dipole correction. Its k-mesh is 2×2 shifted for structures and 3×3 for energies, which are extrapolated from a Gaussian smearing of 0.2 eV. Each energy had a search for lower electronic states. rev-vdW-DF2's also tested for a magnet, and the other methods have spin only where it found one. Wavenumbers are with the slab held still, so by the reduced mass the stretch of a bond to one of its atoms is too low, by up to about half where that atom is much the lighter. Reactants and products are each at their lowest found, and apart, from runs that aren't among those timed here. Atoms count as bonded within 1.22 times the sum of their covalent radii plus 0.1 Å, and hollows of different stacking aren't told apart.", "search": "The learned potential PET-MAD began 18 scans and 40 guesses with the bonds half made, and refined the lowest, which it also tried at 24 other places. Another learned potential climbed from 32 copies of the lowest tops. DFT tried 4 of the lowest paths, and a lower one may exist. Moves between sites and conformers are taken to be faster than the step. One calculator jumped between all these structures, which is the likely cause of any warning on its trajectory's energy.", "known_errors": ["Against 15 barriers of small molecules on Ru, Rh, Ir and NiAl, derived from measurements (three are those of functionals that match molecular beams, one of them RPBE), the mean absolute error was 0.41 eV (46% of the mean size) in rev-vdW-DF2, 0.50 (55%) in r²SCAN+rVV10, 0.35 (39%) in optB88-vdW and 0.16 (18%) in RPBE. On average rev-vdW-DF2 put the 7 from the gas 0.56 eV (77%) too low, the 5 splittings on the surface 0.29 eV (31%) too low and the 3 recombinations 0.28 eV (22%) too high. In rev-vdW-DF2, 29 differences between them of over 0.2 eV (0.87 on average) were 58% off, and 86% had the right sign. So rev-vdW-DF2 missed our pass mark (0.2 eV and 25%, with differences under 50% off and 85% right in sign). RPBE met it. Trends between faces are barely tested. No measured case had a halogen, a precursor or a large ligand, or was on Mo or a silicide.", "In all 26 whole reactions that were checked against tabulated enthalpies (of metal halides, carbonyls and RuO₄), all four methods put the way from the gaseous precursor to the film too far uphill, by a mean 1.6 to 1.9 eV a molecule (47% to 57% of the mean size). Their spread doesn't show this error, and how it's shared among the steps is unknown.", "A random 162 steps were searched again on PET-MAD alone, about three times as hard and from another seed. In rev-vdW-DF2 its top was over 0.1 eV lower (about 14% of a typical barrier) in 24, and that much higher in 11. Only 10 of the lower ones were converged saddles that lead to the products, and those were at most 0.5 eV lower.", "As a test of the program alone, VASP made r²SCAN+rVV10 single points on the same structures for 1099 steps of smaller fragments without spin. Its barriers differed from our DFT code's by a mean 0.004 eV (0.6% of their mean size), and by at most 0.03."], "outcome": "The top is a saddle that was converged on DFT's forces, with a negative curvature along its mode. DFT relaxations from its two sides gave the structures before and after it. Those could stop at 0.05 eV/Å, so either may be a shelf and no true minimum.", "top_above_the_reactants_eV": {"rev-vdW-DF2": 0.1, "r²SCAN+rVV10": 0.1, "optB88-vdW": 0.11, "RPBE": 0.09, "range": "0.02 eV, of values near zero (0.01 eV without RPBE)"}, "reaction_energy_eV": {"rev-vdW-DF2": -0.12, "r²SCAN+rVV10": -0.16, "optB88-vdW": -0.08, "RPBE": -0.11, "range": "0.08 eV, 68% of their mean size (0.08 eV without RPBE)", "signs": "agree"}, "rates": {"about": "By transition-state theory, at kT/h over the highest in free energy of the top and the two sides, with no tunnelling, diffusion or count of equivalent paths. Where two fragments meet, a constant is per site, and is to be multiplied by both coverages. The adsorbate's atoms vibrate harmonically on a rigid slab, with imaginary modes and those under 50 cm⁻¹ raised to that, which understates the entropy of what is loosely bound.", "°C": [200, 300, 400], "forward": {"rev-vdW-DF2_zero_point_change_to_the_top_eV": -0.05, "rev-vdW-DF2_prefactor_over_the_top_at_300_°C_per_s": "1.0e+13", "log10_rate_constant_per_s": {"rev-vdW-DF2": [12.4, 12.6, 12.7], "r²SCAN+rVV10": [12.4, 12.5, 12.6], "optB88-vdW": [12.3, 12.5, 12.6], "RPBE": [12.5, 12.7, 12.7], "range": [0.2, 0.2, 0.1], "range_without_RPBE": [0.1, 0.1, 0.1]}}, "backward": {"rev-vdW-DF2_zero_point_change_to_the_top_eV": -0.03, "rev-vdW-DF2_prefactor_over_the_top_at_300_°C_per_s": "9.4e+12", "log10_rate_constant_per_s": {"rev-vdW-DF2": [10.9, 11.3, 11.6], "r²SCAN+rVV10": [10.4, 10.9, 11.3], "optB88-vdW": [11.1, 11.5, 11.8], "RPBE": [11.1, 11.5, 11.7], "range": [0.7, 0.6, 0.5], "range_without_RPBE": [0.7, 0.6, 0.5]}}}, "in_rev-vdW-DF2": {"apart": {"AlH(CH2CHCH2)*": "Al to 2 Al and 2 Ni; H to 1 Ni", "Al(CH2CHCH2)*": "Al to 2 Al and 2 Ni", "H*": "H to 1 Al and 2 Ni"}, "along_the_path": {"before": {"eV_against_the_top_on_the_structures_mesh": -0.09, "parting_Al1–H10_Å": 1.86, "bonded": "Al to 2 Al and 2 Ni; H to 1 Ni"}, "top": {"eV_against_the_top_on_the_structures_mesh": 0.0, "parting_Al1–H10_Å": 2.56, "bonded": "Al to 2 Al and 2 Ni; H to 1 Al and 1 Ni"}, "after": {"eV_against_the_top_on_the_structures_mesh": -0.12, "parting_Al1–H10_Å": 3.13, "bonded": "Al to 2 Al and 2 Ni; H to 2 Ni"}}, "at_the_top": {"bonds_to_the_slab_Å": {"Al1–Ni(s)": [2.33, 2.38], "Al1–Al(s)": [2.75, 2.85], "H10–Ni(s)": [1.55], "H10–Al(s)": [2.01]}, "own_bonds_Å": {"C2–C5": 1.35, "Al1–C7": 1.99, "C5–C7": 1.49}, "bader_charge_e": 0.45, "bader_charges_e": {"Al1": 1.5, "C2": -0.07, "C5": -0.07, "C7": -0.64}, "work_function_eV": {"clean": 4.89, "with_it": 4.38}, "d_band_centre_of_the_bonded_atoms_when_clean_eV": -1.53, "largest_move_of_a_slab_atom_Å": 0.17, "wavenumbers_cm-1": "318i 20 51 80 90 149 170 214 257 401 484 568 650 692 869 912 961 986 1002 1164 1282 1380 1409 1591 1594 2963 3020 3036 3037 3132", "structure_Å": "Al1 0.00 0.00 1.79; C2 -2.91 0.67 3.41; H3 -3.71 1.39 3.26; H4 -3.19 -0.39 3.41; C5 -1.64 1.06 3.59; H6 -1.43 2.14 3.58; C7 -0.46 0.17 3.71; H8 0.36 0.60 4.30; H9 -0.71 -0.83 4.10; H10 -1.88 -1.62 1.16; Al(s) -1.81 1.22 -0.05; Al(s) 1.65 -1.25 -0.03; Ni(s) -0.95 -1.22 -0.02; Ni(s) 0.72 1.14 -0.11; Al(s) -3.44 -1.17 -0.02"}}, "run_times": ["a search for a fragment's poses with the learned potential PET-MAD (74 atoms): 493 s on 16 vCPUs (AMD EPYC).", "a search for a step's saddles with the learned potential PET-MAD (74 atoms): 368 s on 16 vCPUs (AMD EPYC).", "rev-vdW-DF2 search for a saddle and its ends in our DFT code, with the learned potential PET-MAD choosing the steps, 2 runs (74 atoms): 241 to 378 s each on 16 vCPUs (AMD EPYC).", "rev-vdW-DF2 relaxation of a slab in our DFT code (64 atoms): 23 s on 16 vCPUs (AMD EPYC).", "rev-vdW-DF2 single point on a slab in our DFT code, with a search for lower electronic states, 3 runs (64 to 74 atoms): 12 to 166 s each on 16 vCPUs (AMD EPYC).", "r²SCAN+rVV10 single point on a slab in our DFT code, with a search for lower electronic states, 2 runs (64 to 74 atoms): 68 to 129 s each on 16 vCPUs (AMD EPYC).", "optB88-vdW single point on a slab in our DFT code, with a search for lower electronic states, 2 runs (64 to 74 atoms): 25 to 41 s each on 16 vCPUs (AMD EPYC).", "RPBE single point on a slab in our DFT code, with a search for lower electronic states, 2 runs (64 to 74 atoms): 17 to 25 s each on 16 vCPUs (AMD EPYC).", "searches for saddles and their ends with a learned potential, and not DFT (74 atoms): 9 s on one shared H100.", "rev-vdW-DF2 force constants of an adsorbate by finite differences in our DFT code, 2 runs (74 atoms): 311 to 335 s each on 16 vCPUs (AMD EPYC)."]}